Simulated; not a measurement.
{"formula": "AlCrTiO6", "space_group": "P4_2nm", "property": "Bader charges", "method": {"name": "r²SCAN+U (U = 1 eV on Cr and 1.4 eV on Ti), with Bader's analysis of the density", "program": "our DFT code", "known_error": "In our tests on over 100 crystals, our DFT code's and VASP's mean charges of an element differed by 0.01 e in the median, and by about 0.3 e at most, in perchlorates, where our DFT code's match a calculation with all the electrons."}, "notes": ["A Bader charge is not an oxidation state: in a salt it's usually smaller, and in an alloy it also counts how the atoms share the space.", "Our own script averages the atoms' charges, and gives any maximum of the density on a bond between two like atoms of a non-metal or metalloid to those atoms.", "Electrons between the atoms, as in an electride, count as an atom's unless the density has a maximum there.", "The remaining notes are on the crystal's structure and ground state.", "r²SCAN+U can choose the wrong magnetic order, or give one to a crystal that really has none."], "caution": "The crystal's structure or ground state is in some doubt; see the notes after the results.", "values": {"mean_charges_e": {"Al": 2.6, "Cr": 2.23, "Ti": 2.41, "O": -1.21}, "mean_basin_volumes_Å3": {"Al": 3.2, "Cr": 6.3, "Ti": 6.7, "O": 11.6}}, "structure": {"cell": {"a": 4.441, "c": 8.698}, "sites": [["Al", "2a", 0, 0, 0], ["Cr", "2a", 0, 0, 0.3296], ["Ti", "2a", 0, 0, 0.6598], ["O", "4c", 0.1904, 0.1904, 0.17], ["O", "4c", 0.2004, 0.2004, 0.4987], ["O", "4c", 0.2077, 0.2077, 0.84]], "relaxed_in": "r²SCAN+U (U = 1 eV on Cr and 1.4 eV on Ti)", "starting_structure": "a calculated one from the Alexandria database"}, "ground_state": {"method": "r²SCAN+U", "program": "our DFT code", "energy_above_hull_meV_per_atom": 99, "magnetic_order": "ferromagnetic", "kind_of_order_is_decided_in_this_method": false}, "notes_on_the_results": {"notes": ["The remaining notes are on the crystal's structure and ground state.", "The magnetic order is undecided, since the lowest states are too close to rank with confidence.", "The crystal comes out as a metal with its U, which suits insulators: a U favours moments, and an order of charges or orbitals that would open a gap can be missed."]}, "run_times": {"this_property": ["Our DFT code, r²SCAN+U single point with Bader charges (18 atoms, 512 k-points, spin-polarised): 44 s on 16 vCPUs (AMD EPYC)."]}}